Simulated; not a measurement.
{"step": "CH3I* → CH3* + I*", "face": "Mo(110)", "about": "Part of a network of reactions for the thermal atomic layer deposition of Mo on itself. The slab was cut from the crystal at rev-vdW-DF2's lattice (a = 3.149 Å), and is 6.7 Å thick, with its lowest 50% of atoms held. In rev-vdW-DF2's tests of this slab with Cl, CO and an adatom, a finer k-mesh than the energies' moved an energy of adsorption by up to 0.03 eV (1.5%), a wider cell (where the site was the same) by 0.02 eV (0.8%), and more held layers by 0.02 eV (0.9%), where the percentages are of those energies' mean size. ", "method": "Plane-wave PAW DFT in our DFT code. rev-vdW-DF2 made the structures and vibrations, from starts that learned potentials proposed, and r²SCAN+rVV10, optB88-vdW and RPBE are single points on those structures. optB88-vdW is close kin to rev-vdW-DF2, so their agreement shows little, and RPBE has no dispersion, so it binds large fragments too weakly. A star marks what is adsorbed. Each fragment is alone in its cell on a clean face, where a film that grows is crowded and rough. Energies are electronic, with no zero-point energy unless they say so. The slab is Mo64, with its lowest 32 atoms held, in a cell of 1.12 nm² by 25 Å, with a dipole correction. Its k-mesh is 2×2 shifted for structures and 3×3 for energies, which are extrapolated from a Gaussian smearing of 0.2 eV. Each energy had a search for lower electronic states. rev-vdW-DF2's also tested for a magnet, and the other methods have spin only where it found one. Wavenumbers are with the slab held still, so by the reduced mass the stretch of a bond to one of its atoms is too low, by up to about half where that atom is much the lighter. Reactants and products are each at their lowest found, and apart, from runs that aren't among those timed here. Free molecules and solids were relaxed in rev-vdW-DF2 too, in cells and meshes of their own, and each method has one cutoff for them and the slab. Atoms count as bonded within 1.22 times the sum of their covalent radii plus 0.1 Å, and hollows of different stacking aren't told apart.", "search": "The learned potential PET-MAD began 18 scans and 40 guesses with the bonds half made, and refined the lowest, which it also tried at 24 other places. Another learned potential climbed from 32 copies of the lowest tops. DFT tried 4 of the lowest paths, and a lower one may exist. Moves between sites and conformers are taken to be faster than the step. One calculator jumped between all these structures, which is the likely cause of any warning on its trajectory's energy.", "known_errors": ["Against 15 barriers of small molecules on Ru, Rh, Ir and NiAl, derived from measurements (three are those of functionals that match molecular beams, one of them RPBE), the mean absolute error was 0.41 eV (46% of the mean size) in rev-vdW-DF2, 0.50 (55%) in r²SCAN+rVV10, 0.35 (39%) in optB88-vdW and 0.16 (18%) in RPBE. On average rev-vdW-DF2 put the 7 from the gas 0.56 eV (77%) too low, the 5 splittings on the surface 0.29 eV (31%) too low and the 3 recombinations 0.28 eV (22%) too high. In rev-vdW-DF2, 29 differences between them of over 0.2 eV (0.87 on average) were 58% off, and 86% had the right sign. So rev-vdW-DF2 missed our pass mark (0.2 eV and 25%, with differences under 50% off and 85% right in sign). RPBE met it. Trends between faces are barely tested. No measured case had a halogen, a precursor or a large ligand, or was on Mo or a silicide.", "A random 162 steps were searched again on PET-MAD alone, about three times as hard and from another seed. In rev-vdW-DF2 its top was over 0.1 eV lower (about 14% of a typical barrier) in 24, and that much higher in 11. Only 10 of the lower ones were converged saddles that lead to the products, and those were at most 0.5 eV lower.", "As a test of the program alone, VASP made r²SCAN+rVV10 single points on the same structures for 1099 steps of smaller fragments without spin. Its barriers differed from our DFT code's by a mean 0.004 eV (0.6% of their mean size), and by at most 0.03."], "outcome": "The top is a saddle that was converged on DFT's forces, with a negative curvature along its mode. DFT relaxations from its two sides gave the structures before and after it. Those could stop at 0.05 eV/Å, so either may be a shelf and no true minimum.", "top_above_the_reactants_eV": {"rev-vdW-DF2": 0.25, "r²SCAN+rVV10": 0.24, "optB88-vdW": 0.26, "RPBE": 0.33, "range": "0.09 eV, 33% of their mean size (0.02 eV without RPBE)"}, "top_above_the_free_molecule_eV": {"rev-vdW-DF2": -1.04, "r²SCAN+rVV10": -1.18, "optB88-vdW": -1.02, "RPBE": -0.25, "range": "0.93 eV, 107% of their mean size (0.16 eV without RPBE)", "signs": "agree"}, "reaction_energy_eV": {"rev-vdW-DF2": -2.24, "r²SCAN+rVV10": -2.47, "optB88-vdW": -2.17, "RPBE": -1.93, "range": "0.54 eV, 25% of their mean size (0.30 eV without RPBE)", "signs": "agree"}, "rates": {"about": "By transition-state theory, at kT/h over the highest in free energy of the top and the two sides, with no tunnelling, diffusion or count of equivalent paths. Where two fragments meet, a constant is per site, and is to be multiplied by both coverages. The adsorbate's atoms vibrate harmonically on a rigid slab, with imaginary modes and those under 50 cm⁻¹ raised to that, which understates the entropy of what is loosely bound.", "°C": [200, 300, 400], "forward": {"rev-vdW-DF2_zero_point_change_to_the_top_eV": -0.06, "rev-vdW-DF2_prefactor_over_the_top_at_300_°C_per_s": "5.7e+12", "log10_rate_constant_per_s": {"rev-vdW-DF2": [10.7, 11.1, 11.4], "r²SCAN+rVV10": [10.8, 11.2, 11.5], "optB88-vdW": [10.6, 11.0, 11.3], "RPBE": [9.8, 10.4, 10.8], "range": [1.0, 0.8, 0.7], "range_without_RPBE": [0.2, 0.2, 0.2]}}, "backward": {"rev-vdW-DF2_zero_point_change_to_the_top_eV": 0.0, "rev-vdW-DF2_prefactor_over_the_top_at_300_°C_per_s": "1.1e+14", "log10_rate_constant_per_s": {"rev-vdW-DF2": [-12.6, -7.9, -4.5], "r²SCAN+rVV10": [-14.9, -9.8, -6.2], "optB88-vdW": [-11.9, -7.3, -4.1], "RPBE": [-10.2, -5.9, -2.8], "range": [4.7, 3.9, 3.4], "range_without_RPBE": [3.0, 2.5, 2.1]}}, "from_the_gas": {"about": "Of an ideal gas that is trapped at every collision, and then either leaves or takes this step, on 15 sites a nm².", "collisions_per_site_and_s_at_10_Pa": [6800.0, 6200.0, 5700.0], "log10_chance_per_collision": {"rev-vdW-DF2": [0.0, 0.0, 0.0], "r²SCAN+rVV10": [0.0, 0.0, 0.0], "optB88-vdW": [0.0, 0.0, 0.0], "RPBE": [-0.2, -0.4, -0.5], "range": [0.2, 0.4, 0.5], "range_without_RPBE": [0.0, 0.0, 0.0]}}}, "in_rev-vdW-DF2": {"apart": {"CH3I*": "I to 2 Mo", "CH3*": "C to 3 Mo", "I*": "I to 3 Mo"}, "along_the_path": {"before": {"eV_against_the_top_on_the_structures_mesh": -0.11, "parting_C1–I5_Å": 2.33, "bonded": "I to 3 Mo"}, "top": {"eV_against_the_top_on_the_structures_mesh": 0.0, "parting_C1–I5_Å": 2.61, "bonded": "I to 3 Mo"}, "after": {"eV_against_the_top_on_the_structures_mesh": -2.45, "parting_C1–I5_Å": 4.4, "bonded": "C to 3 Mo; I to 3 Mo"}}, "at_the_top": {"bonds_to_the_slab_Å": {"I5–Mo(s)": [2.78, 2.78, 2.9]}, "own_bonds_Å": {"C1–H2": 1.09, "C1–H3": 1.09, "C1–H4": 1.09, "C1–I5": 2.61}, "bader_charge_e": -0.36, "bader_charges_e": {"C1": -0.22, "H2": 0.03, "H3": 0.03, "H4": 0.03, "I5": -0.22}, "work_function_eV": {"clean": 4.84, "with_it": 4.4}, "d_band_centre_of_the_bonded_atoms_when_clean_eV": -0.21, "largest_move_of_a_slab_atom_Å": 0.11, "wavenumbers_cm-1": "195i 33 62 77 93 134 167 496 511 932 1357 1368 2970 3108 3117", "structure_Å": "C1 0.00 0.00 3.20; H2 -0.36 0.24 4.21; H3 -0.10 -1.05 2.93; H4 0.96 0.46 2.94; I5 -1.99 1.40 2.24; Mo(s) -3.25 0.33 0.00; Mo(s) -0.41 0.28 0.07; Mo(s) -1.40 2.94 0.00"}}, "notes": ["No barrier was sought between the gas and its adsorbed state."], "run_times": ["a search for a fragment's poses with the learned potential PET-MAD (69 atoms): 116 s on 16 vCPUs (AMD EPYC).", "a search for a step's saddles with the learned potential PET-MAD (69 atoms): 543 s on 16 vCPUs (AMD EPYC).", "rev-vdW-DF2 search for a saddle and its ends in our DFT code, with the learned potential PET-MAD choosing the steps, 2 runs (69 atoms): 597 to 1,278 s each on 16 vCPUs (AMD EPYC).", "rev-vdW-DF2 relaxation of a slab in our DFT code (64 atoms): 29 s on 16 vCPUs (AMD EPYC).", "rev-vdW-DF2 single point on a slab in our DFT code, with a search for lower electronic states, 3 runs (64 to 69 atoms): 20 to 326 s each on 16 vCPUs (AMD EPYC).", "r²SCAN+rVV10 single point on a slab in our DFT code, with a search for lower electronic states, 2 runs (64 to 69 atoms): 166 to 190 s each on 16 vCPUs (AMD EPYC).", "optB88-vdW single point on a slab in our DFT code, with a search for lower electronic states, 2 runs (64 to 69 atoms): 41 to 79 s each on 16 vCPUs (AMD EPYC).", "RPBE single point on a slab in our DFT code, with a search for lower electronic states, 2 runs (64 to 69 atoms): 45 to 50 s each on 16 vCPUs (AMD EPYC).", "searches for saddles and their ends with a learned potential, and not DFT (69 atoms): 17 s on one shared H100.", "rev-vdW-DF2 force constants of an adsorbate by finite differences in our DFT code (69 atoms): 629 s on 16 vCPUs (AMD EPYC)."]}